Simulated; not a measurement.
{"formula": "BaLaAgSe3", "space_group": "Cmcm", "property": "band gap", "method": {"name": "HSE06, without phonons or spin–orbit coupling, but for the values that name the coupling", "program": "our DFT code", "known_error": "In our tests on 80 compounds of Cu or Ag, HSE06 missed the measured gap by 0.35 eV on average, and was usually too narrow."}, "notes": ["Coordinates of k are in the reciprocal axes of the conventional cell."], "values": {"band_gap_eV": 2.26, "gap_type": "indirect", "valence_top_at": "Γ", "conduction_bottom_at": "zone-boundary point k = (0, 1, 0)", "least_direct_gap_eV": 2.55, "least_direct_gap_at": "zone-boundary point k = (0, 1, 0)", "band_gap_with_spin_orbit_eV": 2.18}, "structure": {"cell": {"a": 4.375, "b": 14.167, "c": 11.079}, "sites": [["Ag", "4c", 0, 0.4714, 0.25], ["Ba", "4c", 0, 0.7497, 0.25], ["La", "4a", 0, 0, 0], ["Se", "4c", 0, 0.0813, 0.25], ["Se", "8f", 0, 0.3591, 0.0605]], "relaxed_in": "r²SCAN+rVV10", "starting_structure": "a calculated one from the Alexandria database"}, "ground_state": {"method": "r²SCAN+rVV10", "program": "our DFT code", "energy_above_hull_meV_per_atom": 0, "band_gap_eV": 1.86, "magnetic_order": "none"}, "repeats": [{"of": "relaxation and ground state", "report": ["VASP relaxed BaLaAgSe₃ again in r²SCAN+rVV10, from our DFT code's structure but with its own starting spins, with VASP's own PAW files and energies of the elements. Our DFT code's values are in brackets.", "It has space group Cmcm, with a = 4.377 Å (4.375 Å), b = 14.182 Å (14.167 Å), c = 11.087 Å (11.079 Å), and no atom shifted by more than 0.003 Å within the cell.", "Formation energy: −1.864 eV per atom (−1.866).", "Volume: 28.67 Å³ per atom (28.61).", "Gap in HSE06: 2.28 eV (2.26).", "Gap in r²SCAN+rVV10: 1.86 eV (1.86).", "For the gap, VASP ran HSE06 on a coarse k-mesh. Its gap is corrected by the change in our DFT code's from that mesh to the ground state's, which is −0.01 eV."], "run_times": {"this_calculation": ["The learned potential PET-OMat, finite-difference Hessian to precondition DFT's relaxation (12 atoms): 8 s on 4 vCPUs (AMD EPYC).", "Our DFT code, HSE06 single point with band energies (12 atoms, 6 k-points, bands at 2 k-points): 12 s on 16 vCPUs (AMD EPYC)."]}}, {"of": "a study of the band edges with spin–orbit coupling", "report": ["VASP calculated the crystal again in r²SCAN with spin–orbit coupling, self-consistently and with no atom moved. VASP's levels were taken at the k-points of our DFT code's edges. The bands without the coupling are our DFT code's.", "Band gap with the coupling: 1.81 eV, indirect, from Γ to the zone-boundary point k = (0, 1, 0). Here k is in the reciprocal axes of the conventional cell.", "Without the coupling, the valence edge at Γ has three levels within 56 meV. With it, the second pair of levels there lies 52 meV lower than the first, and the third 287 meV lower. That fits one threefold level which the crystal field has split, with a split-off energy of 258 meV, though the levels' orbitals weren't examined.", "Without the coupling, the conduction edge isn't a threefold level that lies clear of the other bands, so it gets no split-off energy.", "The crystal has an inversion, which with time reversal keeps every level twofold, so no band's spins are split."]}], "notes_on_the_results": {"notes": ["The gap with spin–orbit coupling is HSE06's, less the 0.08 eV that the coupling takes from the gap in r²SCAN on this structure."]}, "run_times": {"this_property": ["Our DFT code, HSE06 single point with band energies (12 atoms, 24 k-points, bands at 4 k-points): 32 s on 16 vCPUs (AMD EPYC).", "Our DFT code, r²SCAN single point, 2 runs (12 atoms): 9 s (24 k-points) and 11 s (108 k-points) on 4 vCPUs (AMD EPYC).", "Our DFT code, r²SCAN single point with band energies, 3 runs (12 atoms, 24 k-points): from 7 s (bands at 8 k-points) to 17 s (bands at 53 k-points) on 4 vCPUs (AMD EPYC), summing to 35 s.", "Our DFT code, r²SCAN+SOC single point with band energies (12 atoms, 24 k-points, with a search for the band edges over many further k-points): 23 s on 16 vCPUs (AMD EPYC).", "Together these used 18 vCPU-minutes.", "Of these, the runs added for a study of the band edges with spin–orbit coupling (methods run: r²SCAN, r²SCAN+SOC) used 9.8 vCPU-minutes.", "A calculation may also rest on runs that weren't added for it."]}}